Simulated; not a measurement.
{"series": "Ions by the loss of OiPr from M(OiPr), in the gas", "what_changes": "the central atom, M", "about": "These values are gathered from the members' own records, and the series may have further members that aren't given here. A pair of members is compared in the methods that have both. The methods disagree on it if two put it in opposite orders, each by more than any stated margin, and it's otherwise too close to tell if one is within that margin. Signs are counted likewise. A percentage is null where the mean size is within the margin. Agreement between methods doesn't show that they're right.", "quantities": [{"quantity": "the threshold at 0 K of dissociative attachment, with the electron on what is lost, in eV", "methods_and_checks": ["A threshold is the least energy that an electron has to bring for the parts at rest, with no barrier or resonance calculated, and a negative one means that the step gives out energy. Single points in PySCF, in a triple-zeta basis with diffuse functions (quadruple zeta for CCSD(T)), on ωB97X-D3(BJ) structures, with a shared spin–orbit shift and, unless the value is vertical, zero-point energy. A member may never have been made. Each ion has the lowest form that any start reached. Other isomers weren't searched for, and may lie lower. Thresholds of attachment aren't checked against measurements."], "members": [{"member": "e⁻ + Ti(OiPr) → Ti + OiPr⁻", "note": "The methods disagree on the spin of Ti(OiPr): the doublet is lower in ωB97M-V, by up to 0.08 eV. The relaxed Ti(OiPr) is taken as the quartet in every method. The methods disagree on the spin of Ti: the quintet is lower in r²SCAN-D4, by up to 0.37 eV. The relaxed Ti is taken as the triplet in every method.", "ωB97M-V": 2.15, "PBE0-D3(BJ)": 2.58, "r²SCAN-D4": 2.95, "B2GP-PLYP-D3(BJ)": 2.16, "CCSD(T)": 2.18}, {"member": "e⁻ + Zr(OiPr) → Zr + OiPr⁻", "note": "In the reference determinant of B2GP-PLYP-D3(BJ), Zr(OiPr) is a mixture of spins (⟨S²⟩ is 0.95, against 0.75 for a pure doublet), which makes B2GP-PLYP-D3(BJ) less sure. One determinant may give only part of the spin–orbit lowering of the free Zr, so thresholds that produce it may be too high.", "ωB97M-V": 3.11, "PBE0-D3(BJ)": 3.19, "r²SCAN-D4": 3.13, "B2GP-PLYP-D3(BJ)": 3.18, "CCSD(T)": 3.24}, {"member": "e⁻ + Hf(OiPr) → Hf + OiPr⁻", "note": "One determinant may give only part of the spin–orbit lowering of the free Hf, so thresholds that produce it may be too high.", "ωB97M-V": 3.52, "PBE0-D3(BJ)": 3.56, "r²SCAN-D4": 3.55, "B2GP-PLYP-D3(BJ)": 3.65, "CCSD(T)": 3.61}, {"member": "e⁻ + V(OiPr) → V + OiPr⁻", "note": "The methods disagree on the spin of V: the sextet is lower in PBE0-D3(BJ) and r²SCAN-D4, by up to 0.53 eV. The relaxed V is taken as the quartet in every method.", "ωB97M-V": 2.05, "PBE0-D3(BJ)": 2.58, "r²SCAN-D4": 2.77, "B2GP-PLYP-D3(BJ)": 2.05, "CCSD(T)": 2.17}, {"member": "e⁻ + Cu(OiPr) → Cu + OiPr⁻", "ωB97M-V": 0.91, "PBE0-D3(BJ)": 0.78, "r²SCAN-D4": 0.97, "B2GP-PLYP-D3(BJ)": 0.91, "CCSD(T)": 1.07}, {"member": "e⁻ + Zn(OiPr) → Zn + OiPr⁻", "ωB97M-V": -0.53, "PBE0-D3(BJ)": -0.42, "r²SCAN-D4": -0.31, "B2GP-PLYP-D3(BJ)": -0.44, "CCSD(T)": -0.39}, {"member": "e⁻ + B(OiPr) → B + OiPr⁻", "ωB97M-V": 4.68, "PBE0-D3(BJ)": 4.58, "r²SCAN-D4": 4.47, "B2GP-PLYP-D3(BJ)": 4.54, "CCSD(T)": 4.46}, {"member": "e⁻ + Al(OiPr) → Al + OiPr⁻", "ωB97M-V": 3.42, "PBE0-D3(BJ)": 3.24, "r²SCAN-D4": 3.21, "B2GP-PLYP-D3(BJ)": 3.36, "CCSD(T)": 3.33}, {"member": "e⁻ + Ga(OiPr) → Ga + OiPr⁻", "ωB97M-V": 2.37, "PBE0-D3(BJ)": 2.36, "r²SCAN-D4": 2.35, "B2GP-PLYP-D3(BJ)": 2.48, "CCSD(T)": 2.41}, {"member": "e⁻ + In(OiPr) → In + OiPr⁻", "ωB97M-V": 1.72, "PBE0-D3(BJ)": 1.7, "r²SCAN-D4": 1.7, "B2GP-PLYP-D3(BJ)": 1.82, "CCSD(T)": 1.75}], "agreement": {"margin": 0.05, "all methods": {"on_each_member's_sign": {"agree": 10, "disagree": 0}, "on_each_pair's_order": {"agree": 41, "disagree": 2, "too_close_to_tell": 2}}, "PBE0-D3(BJ) against ωB97M-V": {"on_each_member's_sign": {"agree": 10, "disagree": 0}, "on_each_pair's_order": {"agree": 41, "disagree": 2, "too_close_to_tell": 2}, "mean_difference": 0.075, "mean_absolute_difference_as_percent_of_the_mean_size": 6.7, "mean_absolute_difference_in_changes_between_members_as_percent_of_their_mean_size": 15.2}, "r²SCAN-D4 against ωB97M-V": {"on_each_member's_sign": {"agree": 10, "disagree": 0}, "on_each_pair's_order": {"agree": 43, "disagree": 2}, "mean_difference": 0.139, "mean_absolute_difference_as_percent_of_the_mean_size": 9.4, "mean_absolute_difference_in_changes_between_members_as_percent_of_their_mean_size": 22.1}, "B2GP-PLYP-D3(BJ) against ωB97M-V": {"on_each_member's_sign": {"agree": 10, "disagree": 0}, "on_each_pair's_order": {"agree": 45, "disagree": 0}, "mean_difference": 0.031, "mean_absolute_difference_as_percent_of_the_mean_size": 2.9, "mean_absolute_difference_in_changes_between_members_as_percent_of_their_mean_size": 5.8}, "CCSD(T) against ωB97M-V": {"on_each_member's_sign": {"agree": 10, "disagree": 0}, "on_each_pair's_order": {"agree": 44, "disagree": 0, "too_close_to_tell": 1}, "mean_difference": 0.043, "mean_absolute_difference_as_percent_of_the_mean_size": 4.3, "mean_absolute_difference_in_changes_between_members_as_percent_of_their_mean_size": 7.6}}}, {"quantity": "the threshold at 0 K of dissociative ionisation, in eV", "methods_and_checks": ["A threshold is the least energy that an electron has to bring for the parts at rest, with no barrier or resonance calculated, and a negative one means that the step gives out energy. Single points in PySCF, in a triple-zeta basis with diffuse functions (quadruple zeta for CCSD(T)), on ωB97X-D3(BJ) structures, with a shared spin–orbit shift and, unless the value is vertical, zero-point energy. A member may never have been made. Each ion has the lowest form that any start reached. Other isomers weren't searched for, and may lie lower. The check that follows covers only the members that are marked as within it. On 16 measured thresholds of dissociative ionisation (of halomethanes, three hydrides and three carbonyls), ωB97M-V is off by a mean of 0.25 eV (2.1%), which passes the limit of 3% that was set beforehand, as do its trends."], "members": [{"member": "e⁻ + Ti(OiPr) → Ti⁺ + OiPr + 2 e⁻", "note": "The methods disagree on the spin of Ti(OiPr): the doublet is lower in ωB97M-V, by up to 0.08 eV. The relaxed Ti(OiPr) is taken as the quartet in every method. ωB97M-V is 0.61 eV from CCSD(T) for this value, so the main value is unsure.", "ωB97M-V": 10.47, "PBE0-D3(BJ)": 10.62, "r²SCAN-D4": 10.74, "B2GP-PLYP-D3(BJ)": 10.76, "CCSD(T)": 11.09}, {"member": "e⁻ + Zr(OiPr) → Zr⁺ + OiPr + 2 e⁻", "note": "In the reference determinant of B2GP-PLYP-D3(BJ), Zr(OiPr) is a mixture of spins (⟨S²⟩ is 0.95, against 0.75 for a pure doublet), which makes B2GP-PLYP-D3(BJ) less sure. One determinant may give only part of the spin–orbit lowering of the free Zr⁺, so thresholds that produce it may be too high.", "ωB97M-V": 11.4, "PBE0-D3(BJ)": 11.14, "r²SCAN-D4": 11.16, "B2GP-PLYP-D3(BJ)": 11.47, "CCSD(T)": 11.69}, {"member": "e⁻ + Hf(OiPr) → Hf⁺ + OiPr + 2 e⁻", "note": "In ωB97M-V, Hf⁺ is a mixture of spins (⟨S²⟩ is 0.91, against 0.75 for a pure doublet), and no energy is corrected for that. One determinant may give only part of the spin–orbit lowering of the free Hf⁺, so thresholds that produce it may be too high.", "ωB97M-V": 11.71, "PBE0-D3(BJ)": 11.76, "r²SCAN-D4": 11.77, "B2GP-PLYP-D3(BJ)": 11.92, "CCSD(T)": 11.87}, {"member": "e⁻ + V(OiPr) → V⁺ + OiPr + 2 e⁻", "note": "ωB97M-V is 0.45 eV from CCSD(T) for this value, so the main value is unsure.", "ωB97M-V": 10.4, "PBE0-D3(BJ)": 10.57, "r²SCAN-D4": 10.82, "B2GP-PLYP-D3(BJ)": 10.51, "CCSD(T)": 10.85}, {"member": "e⁻ + Cu(OiPr) → Cu⁺ + OiPr + 2 e⁻", "ωB97M-V": 10.33, "PBE0-D3(BJ)": 10.4, "r²SCAN-D4": 10.92, "B2GP-PLYP-D3(BJ)": 10.52, "CCSD(T)": 10.64}, {"member": "e⁻ + Zn(OiPr) → Zn⁺ + OiPr + 2 e⁻", "ωB97M-V": 10.63, "PBE0-D3(BJ)": 10.51, "r²SCAN-D4": 10.78, "B2GP-PLYP-D3(BJ)": 10.62, "CCSD(T)": 10.82}, {"member": "e⁻ + B(OiPr) → B⁺ + OiPr + 2 e⁻", "ωB97M-V": 14.65, "PBE0-D3(BJ)": 14.85, "r²SCAN-D4": 14.9, "B2GP-PLYP-D3(BJ)": 14.78, "CCSD(T)": 14.52}, {"member": "e⁻ + Al(OiPr) → Al⁺ + OiPr + 2 e⁻", "ωB97M-V": 10.8, "PBE0-D3(BJ)": 10.96, "r²SCAN-D4": 11.04, "B2GP-PLYP-D3(BJ)": 11.02, "CCSD(T)": 11.13}, {"member": "e⁻ + Ga(OiPr) → Ga⁺ + OiPr + 2 e⁻", "ωB97M-V": 10.01, "PBE0-D3(BJ)": 10.02, "r²SCAN-D4": 10.19, "B2GP-PLYP-D3(BJ)": 10.2, "CCSD(T)": 10.21}, {"member": "e⁻ + In(OiPr) → In⁺ + OiPr + 2 e⁻", "ωB97M-V": 9.2, "PBE0-D3(BJ)": 9.15, "r²SCAN-D4": 9.28, "B2GP-PLYP-D3(BJ)": 9.33, "CCSD(T)": 9.33}], "agreement": {"margin": 0.05, "all methods": {"on_each_member's_sign": {"agree": 10, "disagree": 0}, "on_each_pair's_order": {"agree": 38, "disagree": 6, "too_close_to_tell": 1}}, "PBE0-D3(BJ) against ωB97M-V": {"on_each_member's_sign": {"agree": 10, "disagree": 0}, "on_each_pair's_order": {"agree": 42, "disagree": 2, "too_close_to_tell": 1}, "mean_difference": 0.038, "mean_absolute_difference_as_percent_of_the_mean_size": 1.1, "mean_absolute_difference_in_changes_between_members_as_percent_of_their_mean_size": 11.3}, "r²SCAN-D4 against ωB97M-V": {"on_each_member's_sign": {"agree": 10, "disagree": 0}, "on_each_pair's_order": {"agree": 39, "disagree": 4, "too_close_to_tell": 2}, "mean_difference": 0.2, "mean_absolute_difference_as_percent_of_the_mean_size": 2.3, "mean_absolute_difference_in_changes_between_members_as_percent_of_their_mean_size": 16.7}, "B2GP-PLYP-D3(BJ) against ωB97M-V": {"on_each_member's_sign": {"agree": 10, "disagree": 0}, "on_each_pair's_order": {"agree": 43, "disagree": 1, "too_close_to_tell": 1}, "mean_difference": 0.153, "mean_absolute_difference_as_percent_of_the_mean_size": 1.4, "mean_absolute_difference_in_changes_between_members_as_percent_of_their_mean_size": 6.6}, "CCSD(T) against ωB97M-V": {"on_each_member's_sign": {"agree": 10, "disagree": 0}, "on_each_pair's_order": {"agree": 42, "disagree": 1, "too_close_to_tell": 2}, "mean_difference": 0.255, "mean_absolute_difference_as_percent_of_the_mean_size": 2.6, "mean_absolute_difference_in_changes_between_members_as_percent_of_their_mean_size": 15.2}}}, {"quantity": "the threshold at 0 K of dissociative attachment, with the electron on what remains, in eV", "methods_and_checks": ["A threshold is the least energy that an electron has to bring for the parts at rest, with no barrier or resonance calculated, and a negative one means that the step gives out energy. Single points in PySCF, in a triple-zeta basis with diffuse functions (quadruple zeta for CCSD(T)), on ωB97X-D3(BJ) structures, with a shared spin–orbit shift and, unless the value is vertical, zero-point energy. A member may never have been made. Each ion has the lowest form that any start reached. Other isomers weren't searched for, and may lie lower. Thresholds of attachment aren't checked against measurements."], "members": [{"member": "e⁻ + Ti(OiPr) → Ti⁻ + OiPr", "note": "The methods disagree on the spin of Ti(OiPr): the doublet is lower in ωB97M-V, by up to 0.08 eV. The relaxed Ti(OiPr) is taken as the quartet in every method.", "ωB97M-V": 3.82, "PBE0-D3(BJ)": 3.82, "r²SCAN-D4": 3.79, "B2GP-PLYP-D3(BJ)": 4.05, "CCSD(T)": 4.1}, {"member": "e⁻ + Zr(OiPr) → Zr⁻ + OiPr", "note": "In the reference determinant of B2GP-PLYP-D3(BJ), Zr(OiPr) is a mixture of spins (⟨S²⟩ is 0.95, against 0.75 for a pure doublet), which makes B2GP-PLYP-D3(BJ) less sure. One determinant may give only part of the spin–orbit lowering of the free Zr⁻, so thresholds that produce it may be too high.", "ωB97M-V": 4.55, "PBE0-D3(BJ)": 4.21, "r²SCAN-D4": 4.13, "B2GP-PLYP-D3(BJ)": 4.76, "CCSD(T)": 4.75}, {"member": "e⁻ + V(OiPr) → V⁻ + OiPr", "ωB97M-V": 3.32, "PBE0-D3(BJ)": 3.41, "r²SCAN-D4": 3.53, "B2GP-PLYP-D3(BJ)": 3.5, "CCSD(T)": 3.62}, {"member": "e⁻ + Cu(OiPr) → Cu⁻ + OiPr", "ωB97M-V": 1.54, "PBE0-D3(BJ)": 1.32, "r²SCAN-D4": 1.4, "B2GP-PLYP-D3(BJ)": 1.62, "CCSD(T)": 1.66}, {"member": "e⁻ + B(OiPr) → B⁻ + OiPr", "ωB97M-V": 6.08, "PBE0-D3(BJ)": 5.74, "r²SCAN-D4": 5.57, "B2GP-PLYP-D3(BJ)": 6.1, "CCSD(T)": 6.04}, {"member": "e⁻ + Al(OiPr) → Al⁻ + OiPr", "ωB97M-V": 4.82, "PBE0-D3(BJ)": 4.37, "r²SCAN-D4": 4.29, "B2GP-PLYP-D3(BJ)": 4.83, "CCSD(T)": 4.73}, {"member": "e⁻ + Ga(OiPr) → Ga⁻ + OiPr", "note": "One determinant may give only part of the spin–orbit lowering of the free Ga⁻, so thresholds that produce it may be too high.", "ωB97M-V": 3.92, "PBE0-D3(BJ)": 3.65, "r²SCAN-D4": 3.61, "B2GP-PLYP-D3(BJ)": 4.08, "CCSD(T)": 3.98}, {"member": "e⁻ + In(OiPr) → In⁻ + OiPr", "note": "One determinant may give only part of the spin–orbit lowering of the free In⁻, so thresholds that produce it may be too high.", "ωB97M-V": 3.2, "PBE0-D3(BJ)": 2.95, "r²SCAN-D4": 2.92, "B2GP-PLYP-D3(BJ)": 3.36, "CCSD(T)": 3.27}], "agreement": {"margin": 0.05, "all methods": {"on_each_member's_sign": {"agree": 8, "disagree": 0}, "on_each_pair's_order": {"agree": 26, "disagree": 1, "too_close_to_tell": 1}}, "PBE0-D3(BJ) against ωB97M-V": {"on_each_member's_sign": {"agree": 8, "disagree": 0}, "on_each_pair's_order": {"agree": 27, "disagree": 1}, "mean_difference": -0.222, "mean_absolute_difference_as_percent_of_the_mean_size": 6.3, "mean_absolute_difference_in_changes_between_members_as_percent_of_their_mean_size": 13.4}, "r²SCAN-D4 against ωB97M-V": {"on_each_member's_sign": {"agree": 8, "disagree": 0}, "on_each_pair's_order": {"agree": 27, "disagree": 1}, "mean_difference": -0.251, "mean_absolute_difference_as_percent_of_the_mean_size": 7.8, "mean_absolute_difference_in_changes_between_members_as_percent_of_their_mean_size": 19.3}, "B2GP-PLYP-D3(BJ) against ωB97M-V": {"on_each_member's_sign": {"agree": 8, "disagree": 0}, "on_each_pair's_order": {"agree": 27, "disagree": 0, "too_close_to_tell": 1}, "mean_difference": 0.131, "mean_absolute_difference_as_percent_of_the_mean_size": 3.4, "mean_absolute_difference_in_changes_between_members_as_percent_of_their_mean_size": 6.4}, "CCSD(T) against ωB97M-V": {"on_each_member's_sign": {"agree": 8, "disagree": 0}, "on_each_pair's_order": {"agree": 26, "disagree": 1, "too_close_to_tell": 1}, "mean_difference": 0.113, "mean_absolute_difference_as_percent_of_the_mean_size": 3.7, "mean_absolute_difference_in_changes_between_members_as_percent_of_their_mean_size": 11.0}}}]}